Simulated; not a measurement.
{"formula": "Ta2MoMn", "space_group": "Fm-3m", "property": "plasma frequency and Fermi velocity", "method": {"name": "r²SCAN", "program": "The DFT code and BoltzTraP2 26.3.1", "known_error": "In our tests on 28 metals, its plasma frequencies missed the measured ones by 13% in the median and were mostly too high, most of all in the magnets Fe and FeSn, at 1.7 and 2.6 times the measured."}, "notes": ["BoltzTraP2 interpolated the bands from 286 irreducible k-points. The sums over the Fermi surface are at 300 K, without spin–orbit coupling. The plasma frequency is Drude's, unscreened. All electrons are taken to have one mean free path λ, which isn't calculated. Correlations that make electrons heavier are left out.", "These are the figures of the magnetic order that is given, and can change much with that order.", "The remaining notes are on the crystal's structure and ground state.", "r²SCAN can give a metal moments that are too large, or that the real one lacks, and can choose the wrong order."], "structure": {"cell": {"a": 6.284}, "sites": [["Ta", "8c", 0.25, 0.25, 0.25], ["Mo", "4a", 0, 0, 0], ["Mn", "4b", 0.5, 0.5, 0.5]], "relaxed_in": "r²SCAN", "starting_structure": "a calculated one from the Alexandria database"}, "values": {"plasma_frequency_eV": 5.6, "rms_fermi_velocity_1e5_m_per_s": 7.05, "resistivity_times_mean_free_path_1e-16_ohm_m2": 11.8, "spin_polarisation_of_current_percent": -44}, "ground_state": {"method": "r²SCAN", "program": "dft", "energy_above_hull_meV_per_atom": 60, "magnetic_order": "ferromagnetic"}, "notes_on_the_results": {"notes": ["The mean plasma frequency is 2.97 eV for the majority spin and 4.75 eV for the minority spin, which add in squares. In these sums the two spins have 0.08 and 0.29 states per eV and atom, with root-mean-square velocities of 7.92 and 6.78 × 10⁵ m/s. With one relaxation time, the current's spin polarisation is 44%, in favour of the minority spin."]}, "run_times": {"this_property": ["r²SCAN single point with band energies, 3 runs (4 atoms, 15×15×15 k-mesh, spin-polarised): from 12 s (bands at 56 k-points) to 14 s (bands at 286 k-points) on 4 vCPUs (AMD EPYC), summing to 38 s.", "r²SCAN single point with band energies, 2 runs (4 atoms, 15×15×15 k-mesh, bands at 320 k-points, spin-polarised): 10 to 11 s each on 16 vCPUs (AMD EPYC).", "BoltzTraP2, band interpolation and Boltzmann transport, 3 runs (4 atoms, 9 bands): from 22 s (286 irreducible k-points) to 31 s (56 irreducible k-points) on 4 vCPUs (AMD EPYC), summing to 81 s.", "Together these used 14 vCPU-minutes."]}}